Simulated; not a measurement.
{"formula": "BiCuP2Se6", "space_group": "R-3", "property": "Seebeck coefficient against doping and temperature", "of": {"carriers": "electrons"}, "method": {"name": "Boltzmann equation at a constant relaxation time, on HSE06's bands with spin–orbit coupling, as our own script fitted them to its levels and r²SCAN's", "program": "The DFT code and BoltzTraP2 26.3.1", "known_error": "In our only tests with gaps over 1 eV in r²SCAN, on three oxides and TiCoSb, whose gaps reach 2.2 eV, it fell short of all 14 measured coefficients, typically by a third."}, "notes": ["BoltzTraP2 interpolated the bands from 237 k-points that symmetry leaves distinct, and misses further points near the edges by about 2 meV.", "Each mass is that of one parabolic band with as many electrons and the same conductivity or Seebeck coefficient.", "The values without an axis are for grains of all orientations side by side.", "While one sign of carrier conducts, the coefficient depends on how the relaxation time changes with energy, and not on its length. The second set of values has scattering in proportion to the density of states, which in doped crystals missed measurements by more, nearly always falling short, and sometimes had the wrong sign.", "The highest power factor is sought among the dopings of 10¹⁷ to 10²¹ per cm³ that give the coefficient the carriers' own sign, and leave the Fermi level within 0.5 eV of the gap.", "Doping only moves the Fermi level in the static crystal's bands, which is crude at 10²¹ per cm³. Phonon drag and polarons are left out, and whether the crystal can be so doped or so heated isn't calculated.", "The remaining notes are on the crystal's structure and ground state.", "r²SCAN+rVV10 puts Cu's and Ag's filled d levels too high, so such a compound's gap is typically 0.6 to 1.1 eV too narrow, and can close.", "With spin–orbit coupling a gap in r²SCAN+rVV10 is usually too narrow, so it needn't be nearer the real one than the gap without."], "caution": "Some of these results are doubtful; see the notes after them.", "structure": {"cell": {"a": 6.569, "c": 40.469}, "sites": [["Bi", "6c", 0, 0, 0.0909], ["Cu", "6c", 0, 0, 0.3837], ["P", "6c", 0, 0, 0.2205], ["P", "6c", 0, 0, 0.2765], ["Se", "18f", 0.0059, 0.3544, 0.3723], ["Se", "18f", 0.0093, 0.6245, 0.1272]], "relaxed_in": "r²SCAN+rVV10", "starting_structure": "a calculated one from the Open Quantum Materials Database"}, "values": {"net_doping_per_cm3": [1e+18, 1e+19, 1e+20, 1e+21], "seebeck_coefficient_microvolt_per_K": {"300 K": [-442, -265, -151, -38], "600 K": [-607, -411, -229, -63], "900 K": [-662, -464, -270, -81]}, "seebeck_coefficient_with_scattering_by_density_of_states_microvolt_per_K": {"300 K": [-323, -137, 4, -8], "600 K": [-466, -270, -93, -7], "900 K": [-546, -349, -159, -17]}, "seebeck_coefficient_by_axis_microvolt_per_K": {"a": {"300 K": [-445, -268, -153, -38], "600 K": [-609, -413, -231, -62], "900 K": [-663, -465, -271, -80]}, "c": {"300 K": [-408, -226, -103, -42], "600 K": [-564, -369, -193, -68], "900 K": [-637, -441, -251, -88]}}, "conductivity_over_relaxation_time_1e18_per_ohm_m_s": {"300 K": [0.063, 0.57, 3.8, 22], "600 K": [0.033, 0.33, 2.9, 18], "900 K": [0.023, 0.23, 2.2, 15]}, "conductivity_over_relaxation_time_by_axis_1e18_per_ohm_m_s": {"a": {"300 K": [0.087, 0.8, 5.5, 32], "600 K": [0.047, 0.46, 4.2, 27], "900 K": [0.033, 0.33, 3.1, 21]}, "c": {"300 K": [0.013, 0.11, 0.57, 1.9], "600 K": [0.0047, 0.046, 0.36, 1.7], "900 K": [0.0028, 0.028, 0.25, 1.5]}}, "undoped_seebeck_coefficient_microvolt_per_K": {"900 K": -33}, "undoped_seebeck_coefficient_with_scattering_by_density_of_states_microvolt_per_K": {"900 K": -588}, "undoped_seebeck_coefficient_by_axis_microvolt_per_K": {"a": {"900 K": -166}, "c": {"900 K": 763}}, "undoped_conductivity_over_relaxation_time_1e18_per_ohm_m_s": {"900 K": 0.00048}, "undoped_conductivity_over_relaxation_time_by_axis_1e18_per_ohm_m_s": {"a": {"900 K": 0.00062}, "c": {"900 K": 0.0002}}, "undoped_carriers_of_each_sign_per_cm3": {"900 K": 1.1e+16}, "fermi_level_above_the_conduction_band_bottom_eV": {"300 K": [-0.06, 0.01, 0.08, 0.23], "600 K": [-0.22, -0.1, 0.03, 0.21], "900 K": [-0.41, -0.23, -0.04, 0.19]}, "conductivity_mass_in_electron_masses": {"300 K": [0.45, 0.5, 0.73, 1.3], "600 K": [0.85, 0.87, 0.97, 1.5], "900 K": [1.2, 1.2, 1.3, 1.9]}, "seebeck_mass_in_electron_masses": {"300 K": [0.67, 0.77, 1.3, 1.3], "600 K": [1.2, 1.2, 1.3, 1.1], "900 K": [1.2, 1.2, 1.2, 0.94]}, "highest_power_factor_over_relaxation_time_1e10_W_per_m_K2_s": {"300 K": 9.3, "600 K": 17, "900 K": 19}, "doping_at_that_power_factor_per_cm3": {"300 K": 2e+20, "600 K": 2e+20, "900 K": 3e+20}, "seebeck_coefficient_at_that_power_factor_microvolt_per_K": {"300 K": -124, "600 K": -168, "900 K": -185}, "gap_of_these_bands_eV": 1.61}, "ground_state": {"method": "r²SCAN+rVV10", "program": "dft", "energy_above_hull_meV_per_atom": 5, "magnetic_order": "none"}, "notes_on_the_results": {"notes": ["The bands are r²SCAN's, corrected by a fit to HSE06's own levels at 46 k-points. Near the edges the fit misses a point that is left out of it by about 12 meV, on average.", "The bands have a gap of 1.61 eV, against a gap of 1.23 eV in r²SCAN with spin–orbit coupling.", "Within 0.3 eV of their bottom, the conduction bands have minima at Γ (one valley), at a point near k = (0.35, 0.32, 0.11) (2 valleys, 0.09 eV higher) and at the zone-boundary point k = (0, 0, 1.5) (one valley, 0.20 eV higher). Here k is in the reciprocal axes of the conventional cell. Near the valence band's top the fit misses one of HSE06's own levels by 42 meV. Valleys with a barrier of under 15 meV between them count as one.", "The undoped values hang on the gap, and the coefficient above all on the assumption that electrons and holes have the same relaxation time. At 900 K they hold only for a perfect crystal, since a real one's defects can outnumber so few carriers. At 900 K the coefficient can be tens of μV/K off, since the sums count no state over 18 kT from the Fermi level. At 300 and 600 K the gap is too wide for the sums to give them.", "The remaining notes are on the crystal's structure and ground state.", "The ground state's band edges weren't searched for again with spin–orbit coupling, so its gap with that may be too wide."]}, "run_times": {"this_property": ["r²SCAN single point (20 atoms, 25 k-points): 14 s on 4 vCPUs (AMD EPYC).", "r²SCAN single point (20 atoms, 98 k-points): 10 s on 16 vCPUs (AMD EPYC).", "r²SCAN single point with band energies, 3 runs (20 atoms, 25 k-points): from 8 s (bands at 19 k-points) to 14 s (bands at 26 k-points) on 16 vCPUs (AMD EPYC), summing to 32 s.", "r²SCAN+SOC single point with band energies, 9 runs (20 atoms, 25 k-points): from 15 s (bands at 4 k-points) to 85 s (bands at 55 k-points) on 16 vCPUs (AMD EPYC), summing to 7.2 min.", "Gaussian-process model of a hybrid's correction to the bands, 4 runs: 1 to 3 s each on 4 vCPUs (AMD EPYC), summing to 7 s.", "HSE06+SOC single point with band energies, 7 runs (20 atoms, 16 k-points, bands at 6 k-points, light settings): 5.7 to 7.0 min each on 16 vCPUs, summing to 44 min.", "BoltzTraP2, band interpolation and Boltzmann transport (20 atoms, 15 bands, 237 irreducible k-points): 4 s on 4 vCPUs (AMD EPYC).", "BoltzTraP2, band interpolation and search for valleys (20 atoms, 15 bands, 237 irreducible k-points): 4 s on 4 vCPUs (AMD EPYC).", "Together these used 14 vCPU-hours."]}}